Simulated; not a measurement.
{"formula": "YbPdGa2", "space_group": "Cmcm", "property": "Bader charges", "method": {"name": "r²SCAN, with Bader's analysis of the density", "program": "our DFT code", "known_error": "In our tests on over 100 crystals, our DFT code's and VASP's mean charges of an element differed by 0.01 e in the median, and by about 0.3 e at most, in perchlorates, where our DFT code's match a calculation with all the electrons."}, "notes": ["A Bader charge is not an oxidation state: in a salt it's usually smaller, and in an alloy it also counts how the atoms share the space.", "Our own script averages the atoms' charges, and gives any maximum of the density on a bond between two like atoms of a non-metal or metalloid to those atoms.", "Electrons between the atoms, as in an electride, count as an atom's unless the density has a maximum there.", "The values leave out spin–orbit coupling.", "The remaining notes are on the crystal's structure and ground state.", "r²SCAN binds trivalent Yb too weakly, by about 0.6 eV for each Yb atom beyond its usual error, and divalent YbCl₂ by 0.4, in our tests against measurement. It also puts Yb's filled 4f levels too high, which narrows the gap of a compound of divalent Yb or closes it."], "caution": "The crystal's structure or ground state is in some doubt; see the notes after the results.", "structure": {"cell": {"a": 4.387, "b": 9.977, "c": 6.702}, "sites": [["Yb", "4c", 0, 0.0849, 0.25], ["Pd", "4c", 0, 0.7962, 0.25], ["Ga", "8f", 0, 0.3695, 0.0562]], "relaxed_in": "r²SCAN", "starting_structure": "a calculated one from the Materials Project"}, "values": {"mean_charges_e": {"Yb": 1.41, "Pd": -1.08, "Ga": -0.16}, "mean_basin_volumes_Å3": {"Yb": 15.9, "Pd": 21.4, "Ga": 18.1}}, "ground_state": {"method": "r²SCAN", "program": "our DFT code", "energy_above_hull_meV_per_atom": 0, "magnetic_order": "none"}, "notes_on_the_results": {"notes": ["The remaining notes are on the crystal's structure and ground state.", "Spin–orbit coupling takes the ground state's density of states at the Fermi level from 0.91 to 1.90 per eV per atom. So large a change may come from a sharp peak, and is then unreliable."]}, "run_times": {"this_property": ["Our DFT code, r²SCAN single point with Bader charges (8 atoms, 600 k-points): 48 s on 4 vCPUs (AMD EPYC)."]}}